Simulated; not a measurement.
{"formula": "Ba2Ca2BiAsO", "space_group": "I4mm", "property": "orbital make-up of the electronic states", "method": {"name": "r²SCAN+rVV10, with Löwdin's projections of the states", "program": "our DFT code", "known_error": "In our tests on 61 crystals, our DFT code and VASP agreed within 0.05 eV on a centre and 1 point on a share nine times in ten, but another choice of orbitals often changes a share by 10 to 60% of itself, and typically moves a centre by 0.1 eV, or by 0.3 for an early metal's d and 0.7 for a metal's p."}, "notes": ["Our DFT code projects the states on free atoms' orbitals, made orthogonal by Löwdin's method, and our own script averages over energy, so counts and shares are approximate.", "A shell's centre is the mean energy of the middle 80% of its filled states, over all its element's atoms, and its marks are the means around their 10% and 90% points. Its count includes its share of the bonds, so a formally empty shell has one too.", "What a shell has below the lowest energy that is counted, as in the 2s bands of N, O and F, is left out, so its count can be short.", "Energies are from the valence-band top, and states are counted down to −12 eV, or −17 for Ba 5p, Bi 6s and As 4s. A shell may have gaps between its marks, so its centre is a mean and needn't be a level. Weight in a distant band can pull a mark far out, and the centre too.", "The shares of the highest filled and the lowest empty state are means over any states that are degenerate with them. Those within 0.3 eV can differ, since a flatter band nearby can outweigh that state.", "The rest of the states lies in shells that aren't named, such as most elements' outer s, or in no orbital, as between the atoms. Most metals' empty p shells aren't projected on, so their neighbours' counts and shares take in part of that weight.", "The empty d shells of Ba and Ca are projected on for the shares, and not for the counts.", "The d shells of Ba and Ca are wide enough to take in part of the neighbours' states, so their weight in the filled states can be too high.", "These states are calculated without spin–orbit coupling, which would split Ba 5p and Bi 6p, and could mix or swap the make-up of the band edges.", "The remaining notes are on the crystal's structure and ground state.", "The ground state's two gaps alone don't show whether spin–orbit coupling has inverted the bands.", "Without spin–orbit coupling, the gap in r²SCAN+rVV10 of a compound of Pb, Bi or Po can be far wider than the real one, as it is in PbTe and Bi₂Te₃.", "With spin–orbit coupling a gap in r²SCAN+rVV10 is usually too narrow, unless the bands are inverted, so it needn't be nearer the real one than the gap without."], "values": {"filled_shells": {"Ba 5p": {"electrons_per_atom": 6.0, "centre_eV": -13.4, "lower_mark_eV": -13.6, "upper_mark_eV": -13.0}, "Bi 6s": {"electrons_per_atom": 1.8, "centre_eV": -9.76, "lower_mark_eV": -10.4, "upper_mark_eV": -9.5}, "Bi 6p": {"electrons_per_atom": 4.9, "centre_eV": -1.23, "lower_mark_eV": -2.1, "upper_mark_eV": -0.6}, "As 4s": {"electrons_per_atom": 1.8, "centre_eV": -9.36, "lower_mark_eV": -9.6, "upper_mark_eV": -9.2}, "As 4p": {"electrons_per_atom": 4.9, "centre_eV": -1.34, "lower_mark_eV": -2.1, "upper_mark_eV": -0.8}, "O 2p": {"electrons_per_atom": 5.4, "centre_eV": -3.37, "lower_mark_eV": -3.9, "upper_mark_eV": -2.6}}, "shares_within_0.3_eV_of_the_valence_band_top_percent": {"Bi 6p": 62, "As 4p": 16, "Ba 5d": 10, "Ca 3d": 5, "O 2p": 3, "the rest": 4}, "shares_within_0.3_eV_of_the_conduction_band_bottom_percent": {"Ba 5d": 81, "Ca 3d": 8, "Bi 6p": 4, "As 4p": 3, "the rest": 4}, "shares_of_the_highest_filled_state_percent": {"Bi 6p": 63, "As 4p": 26, "O 2p": 3, "Ba 5d": 2, "Ca 3d": 2, "the rest": 4}, "shares_of_the_lowest_empty_state_percent": {"Ba 5d": 85, "Ca 3d": 11, "the rest": 4}}, "structure": {"cell": {"a": 4.805, "c": 17.483}, "sites": [["Ba", "2a", 0, 0, 0], ["Ba", "2a", 0, 0, 0.3368], ["Ca", "4b", 0, 0.5, 0.1577], ["Bi", "2a", 0, 0, 0.7905], ["As", "2a", 0, 0, 0.5391], ["O", "2a", 0, 0, 0.1545]], "relaxed_in": "r²SCAN+rVV10", "starting_structure": "a calculated one from the Open Quantum Materials Database"}, "ground_state": {"method": "r²SCAN+rVV10", "program": "our DFT code", "energy_above_hull_meV_per_atom": 13, "magnetic_order": "none"}, "notes_on_the_results": {"notes": ["The highest energy at which Ba 5p holds most of the states is −13.15 eV, and the next band begins 3.00 eV above that."]}, "run_times": {"this_property": ["Our DFT code, r²SCAN+rVV10 single point with density of states, 2 runs (7 atoms, 7×7×7 k-mesh, 12×12×12 k-mesh for the density of states): 20 to 25 s each on 16 vCPUs (AMD EPYC).", "Of these, the runs added for the analysis of the shells (methods run: r²SCAN+rVV10) used 6.7 vCPU-minutes.", "Of these, the runs added for the analysis of the band edges (methods run: r²SCAN+rVV10) used 5.3 vCPU-minutes.", "A calculation may also rest on runs that weren't added for it."]}}